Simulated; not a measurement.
{"formula": "Li5CrBr8", "space_group": "Cmmm", "property": "lattice thermal conductivity", "of": {"temperature_K": 600}, "method": {"name": "the phonons' Boltzmann equation with three-phonon, four-phonon and isotope scattering but none by spins, and wave-like tunnelling between branches, on forces from r²SCAN+U", "program": "The DFT code, phono3py 4.13 and FourPhonon 1.3, with our own scripts for the force constants", "known_error": "In our tests near 300 K, some in PBEsol, crystals that were too anharmonic for this method or had imaginary modes came out at 0.3 to 4 times the measured value."}, "notes": ["The crystal is taken as perfectly ordered, and any mixing of its elements on one kind of site, as in a solid solution, would usually lower the conductivity, and greatly if their masses differ widely.", "The forces are those of the ferromagnetic state that was calculated, at 0 K. Heat that the spins carry is left out, and so is their scattering of phonons. That scattering would lower the lattice's part, above all where the spins are disordered. In our test at 300 K, MnF₂, MnO and MnTe, and NiO and Fe₂O₃ with a U, came out at 0.7 to 1.4 times their measured conductivities, but Cr₂O₃ at 3.4 times.", "An element's sites are numbered in the order in which the structure lists them.", "Wavevectors q are in the reciprocal axes of the conventional cell.", "The remaining notes are on the crystal's structure and ground state.", "In our tests on five chlorides and bromides, the gap in r²SCAN with a U was up to 1.5 eV too narrow.", "r²SCAN+U can choose the wrong magnetic order, or give one to a crystal that really has none."], "caution": "Some of these results are doubtful; see the notes after them.", "structure": {"cell": {"a": 7.745, "b": 10.825, "c": 7.715}, "sites": [["Li", "2a", 0, 0, 0], ["Li", "8m", 0.25, 0.25, 0.2337], ["Cr", "2d", 0, 0, 0.5], ["Br", "4i", 0, 0.2522, 0], ["Br", "4j", 0, 0.234, 0.5], ["Br", "8o", 0.2316, 0, 0.2682]], "relaxed_in": "r²SCAN+U (U = 1 eV on Cr)", "starting_structure": "a calculated one, made by putting other elements into a structure from the Materials Project or the Crystallography Open Database and relaxing it with the learned potential PET-OMat"}, "values": {"conductivity_W_per_m_K": null}, "ground_state": {"method": "r²SCAN+U", "program": "dft", "energy_above_hull_meV_per_atom": 4, "magnetic_order": "ferromagnetic", "kind_of_order_is_decided_in_this_method": false}, "notes_on_the_results": {"notes": ["The conductivity isn't settled, since in displacements as large as thermal motion's at 600 K the cubic forces are 32.6% of the harmonic ones, and we trust force constants of the lattice at rest only up to 30%. The fitted force constants give no imaginary phonon.", "Its phonons' widths are on average 36.6% of their frequencies, counting none as over 100%, where we trust this perturbation theory only up to 8%. Without four-phonon scattering, whose calculated rates are unsure once they are so high, the mean width would be 13.7%. The solution itself came to 0.46 W/(m K), as a mean over directions. That and the figures below may be far off, and count as no values. In our tests, crystals that were too anharmonic mostly came out at 0.4 to 0.9 times their measured conductivities, but CuI at 4 times. The force constants were fitted to the forces in 100 randomly displaced supercells, with Born charges found by perturbation theory with PBEsol+U, on the crystal as relaxed in that, with a U of 2.8 eV on Cr.", "By direction, the solution came to 0.41 W/(m K) in the plane of a and b, and 0.56 along c.", "The heat capacity is 1.77 MJ/(m³ K). In displacements as large as classical thermal motion's, the cubic forces are 33% of the harmonic ones. The strongest bonds set that figure, which says little of a loosely held atom. Over all the modes, most of which carry little heat, the phonons' widths are on average 36.6% of their frequencies, and would be 13.7% without four-phonon scattering. Four-phonon collisions make 28% of the scattering of those that carry the heat.", "Half of the heat is carried by phonons below 34 cm⁻¹, and nine tenths below 93, in a spectrum that reaches 336 and whose widest gap runs from 143 to 167. Half is carried by free paths of over 3.6 nm, in modes that hold 1.1% of the heat capacity. Half is carried by phonons that are faster than 1.7 km/s, and half by those that live longer than 2.0 ps. These medians follow whichever modes still carry the heat, so more scattering can raise them.", "By frequency, in steps of 20 cm⁻¹ from zero, the shares of the heat are 20, 38, 22, 5, 6, 2, 1, 0 and 0%, with 5% above 180. By branch, counted from the lowest at each wavevector, the first 6 carry 17, 33, 26, 3, 2 and 1%, and the other 36 together 18%.", "These are the 8 modes with the largest shares of the heat on this mesh of 490 wavevectors, each with its number of equivalent wavevectors, its frequency, speed and lifetime, and their joint share: branch 2 at q = (1/7, 0, 1/7), ×4, 18 cm⁻¹, 1.9 km/s, 12 ps, 3.0%; branch 2 at q = (1/7, 1/5, 1/7), ×8, 22 cm⁻¹, 1.9 km/s, 6.3 ps, 2.9%; branch 3 at q = (1/7, 1/5, 0), ×4, 28 cm⁻¹, 3.0 km/s, 4.5 ps, 2.7%; branch 3 at q = (0, 1/5, 1/7), ×4, 29 cm⁻¹, 3.1 km/s, 3.8 ps, 2.5%; branch 3 at q = (1/7, 0, 0), ×2, 19 cm⁻¹, 2.8 km/s, 7.9 ps, 2.5%; branch 3 at q = (0, 0, 1/7), ×2, 22 cm⁻¹, 3.4 km/s, 5.4 ps, 2.4%; branch 3 at q = (1/7, 1/5, 1/7), ×8, 33 cm⁻¹, 2.7 km/s, 2.7 ps, 2.4%; branch 2 at q = (0, 0, 1/7), ×2, 12 cm⁻¹, 2.0 km/s, 14 ps, 2.3%. The modes nearest Γ also stand for the longer waves that the mesh misses, so their shares, and those of the lowest frequencies, depend on the mesh. The four-phonon rates are sampled at random, so the lifetime and share of a mode that is scattered mostly that way can be far off.", "It would be 24% higher without four-phonon scattering, the same with one isotope of each element, and the same by relaxation times, which treat every collision as resisting the flow. Tunnelling between modes gives 46% of it, or 0.21 W/(m K), which is left out of the shares of the heat above. Our own correction for the longest sound waves, which phono3py's mesh samples poorly, gives 7% of the conductivity. In grains of 100 nm, whose walls scatter every phonon, it is 0.44 W/(m K), or 96% as much. That includes 0.21 W/(m K) of tunnelling, which was calculated again with the walls' scattering added to the modes' widths. Of the heat in those grains, tunnelling aside, half is carried below 36 cm⁻¹ and nine tenths below 95, and the lowest three branches carry 74%. With tunnelling, the conductivity within such a grain is 0.39 W/(m K) along a, 0.40 along b and 0.54 along c. Tunnelling isn't calculated again for the mean values without four-phonon scattering and with one isotope of each element, but is held at 0.21 W/(m K).", "By the fitted force constants, the lowest optical mode at Γ is 59 cm⁻¹, moving the atoms mostly along a, with 89% of its kinetic energy on Br (60% on Br1 and 21% on Br2); and the lowest mode of the waves that double the cell, at q = (1/2, 1/2, 0), is 32 cm⁻¹, with 88% of its kinetic energy on Br (50% on Br3 and 20% on Br2). Under 40 cm⁻¹ the fit can be off by tens of cm⁻¹, and can hide a weak instability. A mode can be low because its atoms are heavy, so these shares needn't show which atom is held most loosely.", "At 600 K its phonons are strongly damped. Heat then also shifts their frequencies, which is left out, and can change the value by a third or more.", "A separate calculation of its harmonic spectrum, by frozen waves, found no imaginary mode at its own wavevectors.", "The remaining notes are on the crystal's structure and ground state.", "The magnetic order is undecided, since the lowest states are too close to rank with confidence.", "The gap depends on the order: in r²SCAN+U and on the same k-points, another state, with opposed spins and no net moment, has a gap that is 0.10 eV wider."]}, "run_times": {"this_property": ["Drawing of randomly displaced supercells: 2 s on 4 vCPUs (AMD EPYC).", "r²SCAN+U single point, 104 runs (spin-polarised): from 7 s (42 atoms, 4 k-points) to 40 s (70 atoms, 4 k-points) on 16 vCPUs (Intel Xeon), summing to 33 min.", "PBEsol+U single point, 2 runs (14 atoms, spin-polarised): 14 s (36 k-points) and 30 s (128 k-points) on 4 vCPUs (Intel Xeon).", "PBEsol+U relaxation (14 atoms, 36 k-points, spin-polarised, 6 steps): 30 s on 4 vCPUs (Intel Xeon).", "PBEsol+U single point with band energies, 3 runs (14 atoms, 128 k-points, spin-polarised): from 13 s (bands at 54 k-points) to 23 s (bands at 35 k-points) on 16 vCPUs (Intel Xeon), summing to 59 s.", "PBEsol+U single point with band energies (14 atoms, 128 k-points, bands at 15 k-points, spin-polarised): 61 s on 4 vCPUs (Intel Xeon).", "PBEsol+U DFPT permittivity and Born charges with their ground state (14 atoms, 48 k-points, further k-points of its own for the field's response, spin-polarised): 32 s on 16 vCPUs (Intel Xeon).", "phono3py and FourPhonon, phonon Boltzmann transport with three-phonon scattering and randomly sampled four-phonon processes, after a fit of force constants to given forces (14 atoms, 490 three-phonon q-points): 6.4 min on 16 vCPUs (Intel Xeon).", "Together these used 11 vCPU-hours."]}}